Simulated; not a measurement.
{"series": "Selective deposition: each inhibitor on wurtzite CoO(0001) with 5.7 bridging OH per nm² (a model of cobalt's native oxide)", "what_changes": "the inhibitor", "about": "These values are gathered from the members' own records, and the series may have further members that aren't given here. A pair of members is compared in the methods that have both. The methods disagree on it if two put it in opposite orders, each by more than any stated margin, and it's otherwise too close to tell if one is within that margin. Signs are counted likewise. A percentage is null where the mean size is within the margin. Agreement between methods doesn't show that they're right.", "quantities": [{"quantity": "the whole molecule's adsorption energy, in eV", "methods_and_checks": ["Plane-wave PAW DFT on slabs in the DFT code. Learned potentials proposed the structures, r²SCAN+rVV10 converged them, and any other method is a single point on those. Energies have no zero-point terms. The fastest of the searched reactions is taken for each member, by transition-state theory at 250 °C and 10 Pa, so its sort can change along the series. No rate can exceed the gas's collisions with a site. A star marks what is bound to the surface, and an amorphous face is one small patch, whose sites may not be typical. A product can fall back until its by-product leaves, or until a further step uses it up, which is assumed to take a second. An H atom that splits off an arriving molecule on a metal is assumed not to return. This method's transition states missed our check against measurements: r²SCAN+rVV10 put 18 of 19, mostly of small molecules on silicon and metals, lower against the gas than experiments do, and was off by 0.38 eV on average (76% of their mean size, or 3.7 decades in a rate at 250 °C), and rev-vdW-DF2 by 0.30 eV (59%). A second check judged r²SCAN+rVV10's mean errors by pass marks that we fixed beforehand. Its measurements are mostly of small molecules, and its desorptions mostly of weakly bound ones, near 200 K. The 55 free-energy barriers to desorption from metals were 22% off, mostly too high, which passes, but is no better than guessing one value for all (rev-vdW-DF2 was 30% off, mostly too low, and misses). Without Au and Ag r²SCAN+rVV10's error is 32%, which would miss. The 31 on bare oxides and graphite were 18% off, which passes (rev-vdW-DF2 was 29% off, and misses). The 20 prefactors of desorption were 1.5 decades off, mostly too high, which only just passes, but is no better than guessing one value for all. The 16 free-energy barriers to a first reaction on metals were 26% off, mostly too low, which misses (rev-vdW-DF2 was 26% off, mostly too low, and misses). The 14 free-energy barriers to a layer's decomposition on metals were 51% off, mostly too high, which misses, and is no better than guessing one value for all (rev-vdW-DF2 was 50% off, and misses). The worst was four times too high, in a perfect layer that left its fragments no free site, and 3 more layers gave no value. The 10 chances that a precursor reacts at a collision were 4.2 decades off, too high in 8, which misses, and is no better than guessing one value for all (rev-vdW-DF2 was 4.0 decades off, too high in 8, and misses). About half of those references are our estimates from the dose that saturates a face, whereas the calculation is for its best site. The 12 chances that H₂ or CH₄ reacts at a collision with a metal were 1.6 decades off, too high in 12, which passes (rev-vdW-DF2 was 1.0 decades off, too high in 10, and passes). The 43 full layers' densities were 27% off, which misses. On metals the outcome was right for 42 of 43 molecules that react on heating, and 18 of 27 that leave whole, which misses. Another 5 of its slowest cases hadn't ended. No rate was checked for a precursor of Mo, Ru or Hf, on a native oxide, or for any precursor on a layer. These are calculated steps on ideal slabs, and no forecast of whether or where a film grows, even where the methods agree. A rule that we built on such steps called 22 of 50 published cases of selective deposition rightly (44%), where always saying “no selectivity” gets 25. On the cobalt oxide, rev-vdW-DF2 and optB88-vdW nearly close the slab's gap (to 0.1 and 0.2 eV, against 0.9 in r²SCAN+rVV10 and 2.6 in HSE06-D3(BJ)), so their values there deserve less trust. For two layers' loss by heat they put the products 0.4 to 1.1 eV (18 to 36%) below r²SCAN+rVV10's, where HSE06-D3(BJ) put them 0.3 eV above."], "members": [{"member": "AcOH [acetic acid]", "r²SCAN+rVV10": -0.83, "rev-vdW-DF2": -0.67, "optB88-vdW": -0.78, "HSE06-D3(BJ)": -0.8}, {"member": "BuPO₃H₂ [butylphosphonic acid]", "r²SCAN+rVV10": -2.22, "rev-vdW-DF2": -1.75, "optB88-vdW": -1.98, "HSE06-D3(BJ)": -2.17}, {"member": "BuSH [butanethiol]", "note": "The face has rearranged under the bound molecule, in that 1 of its Co–O bonds parted. The binding includes that, and no barrier to it was searched for.", "r²SCAN+rVV10": -1.12, "rev-vdW-DF2": -1.09, "optB88-vdW": -1.26, "HSE06-D3(BJ)": -1.03}, {"member": "EtOH [ethanol]", "note": "The face has rearranged under the bound molecule, in that 1 of its Co–O bonds parted. The binding includes that, and no barrier to it was searched for.", "r²SCAN+rVV10": -1.16, "rev-vdW-DF2": -1.08, "optB88-vdW": -1.18, "HSE06-D3(BJ)": -1.13}, {"member": "Hacac [acetylacetone (enol)]", "note": "One of its paths starts from a minimum at about -1.7 eV in r²SCAN+rVV10, which lies below the bound molecule but wasn't counted as whole. A molecule that settles there is held more firmly, and may face higher barriers, than is given.", "r²SCAN+rVV10": -0.89, "rev-vdW-DF2": -0.59, "optB88-vdW": -0.8, "HSE06-D3(BJ)": -0.72}, {"member": "SiMe₂(NMe₂)₂ [bis(dimethylamino)dimethylsilane]", "note": "The face has rearranged under the bound molecule, in that 2 of its Co–O bonds parted. The binding includes that, and no barrier to it was searched for.", "r²SCAN+rVV10": -1.12, "rev-vdW-DF2": -0.71, "optB88-vdW": -0.97, "HSE06-D3(BJ)": -0.97}, {"member": "SiMe₃(NMe₂) [(dimethylamino)trimethylsilane]", "r²SCAN+rVV10": -0.81, "rev-vdW-DF2": -0.68, "optB88-vdW": -0.88, "HSE06-D3(BJ)": -0.79}, {"member": "hexyne [3-hexyne]", "r²SCAN+rVV10": -0.75, "rev-vdW-DF2": -0.54, "optB88-vdW": -0.74, "HSE06-D3(BJ)": -0.7}, {"member": "pyridine", "note": "The face has rearranged under the bound molecule, in that 1 of its Co–O bonds parted. The binding includes that, and no barrier to it was searched for.", "r²SCAN+rVV10": -1.23, "rev-vdW-DF2": -1.07, "optB88-vdW": -1.2, "HSE06-D3(BJ)": -1.05}]}, {"quantity": "the energy of the fastest reaction's top, from the reactants, in eV", "methods_and_checks": ["Plane-wave PAW DFT on slabs in the DFT code. Learned potentials proposed the structures, r²SCAN+rVV10 converged them, and any other method is a single point on those. Energies have no zero-point terms. The fastest of the searched reactions is taken for each member, by transition-state theory at 250 °C and 10 Pa, so its sort can change along the series. No rate can exceed the gas's collisions with a site. A star marks what is bound to the surface, and an amorphous face is one small patch, whose sites may not be typical. A product can fall back until its by-product leaves, or until a further step uses it up, which is assumed to take a second. An H atom that splits off an arriving molecule on a metal is assumed not to return. This method's transition states missed our check against measurements: r²SCAN+rVV10 put 18 of 19, mostly of small molecules on silicon and metals, lower against the gas than experiments do, and was off by 0.38 eV on average (76% of their mean size, or 3.7 decades in a rate at 250 °C), and rev-vdW-DF2 by 0.30 eV (59%). A second check judged r²SCAN+rVV10's mean errors by pass marks that we fixed beforehand. Its measurements are mostly of small molecules, and its desorptions mostly of weakly bound ones, near 200 K. The 55 free-energy barriers to desorption from metals were 22% off, mostly too high, which passes, but is no better than guessing one value for all (rev-vdW-DF2 was 30% off, mostly too low, and misses). Without Au and Ag r²SCAN+rVV10's error is 32%, which would miss. The 31 on bare oxides and graphite were 18% off, which passes (rev-vdW-DF2 was 29% off, and misses). The 20 prefactors of desorption were 1.5 decades off, mostly too high, which only just passes, but is no better than guessing one value for all. The 16 free-energy barriers to a first reaction on metals were 26% off, mostly too low, which misses (rev-vdW-DF2 was 26% off, mostly too low, and misses). The 14 free-energy barriers to a layer's decomposition on metals were 51% off, mostly too high, which misses, and is no better than guessing one value for all (rev-vdW-DF2 was 50% off, and misses). The worst was four times too high, in a perfect layer that left its fragments no free site, and 3 more layers gave no value. The 10 chances that a precursor reacts at a collision were 4.2 decades off, too high in 8, which misses, and is no better than guessing one value for all (rev-vdW-DF2 was 4.0 decades off, too high in 8, and misses). About half of those references are our estimates from the dose that saturates a face, whereas the calculation is for its best site. The 12 chances that H₂ or CH₄ reacts at a collision with a metal were 1.6 decades off, too high in 12, which passes (rev-vdW-DF2 was 1.0 decades off, too high in 10, and passes). The 43 full layers' densities were 27% off, which misses. On metals the outcome was right for 42 of 43 molecules that react on heating, and 18 of 27 that leave whole, which misses. Another 5 of its slowest cases hadn't ended. No rate was checked for a precursor of Mo, Ru or Hf, on a native oxide, or for any precursor on a layer. These are calculated steps on ideal slabs, and no forecast of whether or where a film grows, even where the methods agree. A rule that we built on such steps called 22 of 50 published cases of selective deposition rightly (44%), where always saying “no selectivity” gets 25. On the cobalt oxide, rev-vdW-DF2 and optB88-vdW nearly close the slab's gap (to 0.1 and 0.2 eV, against 0.9 in r²SCAN+rVV10 and 2.6 in HSE06-D3(BJ)), so their values there deserve less trust. For two layers' loss by heat they put the products 0.4 to 1.1 eV (18 to 36%) below r²SCAN+rVV10's, where HSE06-D3(BJ) put them 0.3 eV above."], "members": [{"member": "AcOH [acetic acid]", "note": "OH* + AcOH → OAc* + H₂O. A path with no barrier was found."}, {"member": "BuPO₃H₂ [butylphosphonic acid]", "note": "OH* + BuPO₃H₂ → O₂P(OH)Bu* + H₂O. A path with no barrier was found."}, {"member": "BuSH [butanethiol]", "note": "OH* + BuSH → SBu* + H₂O. In r²SCAN+rVV10 its products lie 0.50 eV above that top, which can matter more to its rate. The face has rearranged under the bound molecule, in that 1 of its Co–O bonds parted. The binding includes that, and no barrier to it was searched for.", "r²SCAN+rVV10": -1.02, "rev-vdW-DF2": -0.95, "optB88-vdW": -1.12, "HSE06-D3(BJ)": -0.94}, {"member": "EtOH [ethanol]", "note": "OH* + EtOH → OEt* + H₂O. A path with no barrier was found. Its rate, and any one energy for its whole equation, let the by-product leave as the product takes its settled form, which has more bonds to the face. No barrier to that was searched for, so the rate is an upper limit. The face has rearranged under the bound molecule, in that 1 of its Co–O bonds parted. The binding includes that, and no barrier to it was searched for."}, {"member": "Hacac [acetylacetone (enol)]", "note": "OH* + Hacac → acac* + H₂O. One of its paths starts from a minimum at about -1.7 eV in r²SCAN+rVV10, which lies below the bound molecule but wasn't counted as whole. A molecule that settles there is held more firmly, and may face higher barriers, than is given.", "r²SCAN+rVV10": -0.79, "rev-vdW-DF2": -0.42, "optB88-vdW": -0.66, "HSE06-D3(BJ)": -0.6}, {"member": "SiMe₂(NMe₂)₂ [bis(dimethylamino)dimethylsilane]", "note": "SiMe₂(NMe₂)₂ → SiMe₂(NMe₂)* + NMe₂*. The face has rearranged under the bound molecule, in that 2 of its Co–O bonds parted. The binding includes that, and no barrier to it was searched for.", "r²SCAN+rVV10": -0.26, "rev-vdW-DF2": -0.02, "optB88-vdW": -0.26, "HSE06-D3(BJ)": -0.15}, {"member": "SiMe₃(NMe₂) [(dimethylamino)trimethylsilane]", "note": "SiMe₃(NMe₂) → SiMe₃* + NMe₂*. Another path is quicker, but mostly turns back (SiMe₃(NMe₂) → SiMe₃* + NMe₂*).", "r²SCAN+rVV10": -0.14, "rev-vdW-DF2": 0.07, "optB88-vdW": -0.14, "HSE06-D3(BJ)": -0.05}, {"member": "hexyne [3-hexyne]", "note": "O–H* + hexyne → O–(hexyne·H)*. Its top is that of an earlier step, on the one way that DFT traced back from its path's start, and another way might be lower.", "r²SCAN+rVV10": 0.4, "rev-vdW-DF2": -0.25, "optB88-vdW": -0.3, "HSE06-D3(BJ)": 1.6}, {"member": "pyridine", "note": "pyridine → C₅H₄N* + H*, by C–H scission. The face has rearranged under the bound molecule, in that 1 of its Co–O bonds parted. The binding includes that, and no barrier to it was searched for.", "r²SCAN+rVV10": -0.18, "rev-vdW-DF2": -0.15, "optB88-vdW": -0.23, "HSE06-D3(BJ)": 0.09}]}, {"quantity": "the fastest reaction's effective free-energy barrier G at 250 °C and 10 Pa, in eV, such that its rate for a site is (kT/h) exp(−G/kT)", "methods_and_checks": ["Plane-wave PAW DFT on slabs in the DFT code. Learned potentials proposed the structures, r²SCAN+rVV10 converged them, and any other method is a single point on those. Energies have no zero-point terms. The fastest of the searched reactions is taken for each member, by transition-state theory at 250 °C and 10 Pa, so its sort can change along the series. No rate can exceed the gas's collisions with a site. A star marks what is bound to the surface, and an amorphous face is one small patch, whose sites may not be typical. A product can fall back until its by-product leaves, or until a further step uses it up, which is assumed to take a second. An H atom that splits off an arriving molecule on a metal is assumed not to return. This method's transition states missed our check against measurements: r²SCAN+rVV10 put 18 of 19, mostly of small molecules on silicon and metals, lower against the gas than experiments do, and was off by 0.38 eV on average (76% of their mean size, or 3.7 decades in a rate at 250 °C), and rev-vdW-DF2 by 0.30 eV (59%). A second check judged r²SCAN+rVV10's mean errors by pass marks that we fixed beforehand. Its measurements are mostly of small molecules, and its desorptions mostly of weakly bound ones, near 200 K. The 55 free-energy barriers to desorption from metals were 22% off, mostly too high, which passes, but is no better than guessing one value for all (rev-vdW-DF2 was 30% off, mostly too low, and misses). Without Au and Ag r²SCAN+rVV10's error is 32%, which would miss. The 31 on bare oxides and graphite were 18% off, which passes (rev-vdW-DF2 was 29% off, and misses). The 20 prefactors of desorption were 1.5 decades off, mostly too high, which only just passes, but is no better than guessing one value for all. The 16 free-energy barriers to a first reaction on metals were 26% off, mostly too low, which misses (rev-vdW-DF2 was 26% off, mostly too low, and misses). The 14 free-energy barriers to a layer's decomposition on metals were 51% off, mostly too high, which misses, and is no better than guessing one value for all (rev-vdW-DF2 was 50% off, and misses). The worst was four times too high, in a perfect layer that left its fragments no free site, and 3 more layers gave no value. The 10 chances that a precursor reacts at a collision were 4.2 decades off, too high in 8, which misses, and is no better than guessing one value for all (rev-vdW-DF2 was 4.0 decades off, too high in 8, and misses). About half of those references are our estimates from the dose that saturates a face, whereas the calculation is for its best site. The 12 chances that H₂ or CH₄ reacts at a collision with a metal were 1.6 decades off, too high in 12, which passes (rev-vdW-DF2 was 1.0 decades off, too high in 10, and passes). The 43 full layers' densities were 27% off, which misses. On metals the outcome was right for 42 of 43 molecules that react on heating, and 18 of 27 that leave whole, which misses. Another 5 of its slowest cases hadn't ended. No rate was checked for a precursor of Mo, Ru or Hf, on a native oxide, or for any precursor on a layer. These are calculated steps on ideal slabs, and no forecast of whether or where a film grows, even where the methods agree. A rule that we built on such steps called 22 of 50 published cases of selective deposition rightly (44%), where always saying “no selectivity” gets 25. On the cobalt oxide, rev-vdW-DF2 and optB88-vdW nearly close the slab's gap (to 0.1 and 0.2 eV, against 0.9 in r²SCAN+rVV10 and 2.6 in HSE06-D3(BJ)), so their values there deserve less trust. For two layers' loss by heat they put the products 0.4 to 1.1 eV (18 to 36%) below r²SCAN+rVV10's, where HSE06-D3(BJ) put them 0.3 eV above."], "members": [{"member": "AcOH [acetic acid]", "note": "OH* + AcOH → OAc* + H₂O. A path with no barrier was found. In r²SCAN+rVV10 that rate is 10^4.5 s⁻¹.", "r²SCAN+rVV10": 0.89, "rev-vdW-DF2": 0.89, "optB88-vdW": 0.89, "HSE06-D3(BJ)": 0.89}, {"member": "BuPO₃H₂ [butylphosphonic acid]", "note": "OH* + BuPO₃H₂ → O₂P(OH)Bu* + H₂O. A path with no barrier was found. In r²SCAN+rVV10 that rate is 10^4.3 s⁻¹. Even unreacted, the molecule stays bound for over a second.", "r²SCAN+rVV10": 0.91, "rev-vdW-DF2": 0.91, "optB88-vdW": 0.91, "HSE06-D3(BJ)": 0.91}, {"member": "BuSH [butanethiol]", "note": "OH* + BuSH → SBu* + H₂O. In r²SCAN+rVV10 its products lie 0.50 eV above that top, which can matter more to its rate. In r²SCAN+rVV10 that rate is 10^4.4 s⁻¹. The face has rearranged under the bound molecule, in that 1 of its Co–O bonds parted. The binding includes that, and no barrier to it was searched for.", "r²SCAN+rVV10": 0.9, "rev-vdW-DF2": 0.9, "optB88-vdW": 0.9, "HSE06-D3(BJ)": 0.9}, {"member": "EtOH [ethanol]", "note": "OH* + EtOH → OEt* + H₂O. A path with no barrier was found. Its rate, and any one energy for its whole equation, let the by-product leave as the product takes its settled form, which has more bonds to the face. No barrier to that was searched for, so the rate is an upper limit. In r²SCAN+rVV10 that rate is 10^4.5 s⁻¹. The face has rearranged under the bound molecule, in that 1 of its Co–O bonds parted. The binding includes that, and no barrier to it was searched for.", "r²SCAN+rVV10": 0.89, "rev-vdW-DF2": 0.89, "optB88-vdW": 0.88, "HSE06-D3(BJ)": 0.89}, {"member": "Hacac [acetylacetone (enol)]", "note": "OH* + Hacac → acac* + H₂O. In r²SCAN+rVV10 that rate is 10^4.3 s⁻¹. One of its paths starts from a minimum at about -1.7 eV in r²SCAN+rVV10, which lies below the bound molecule but wasn't counted as whole. A molecule that settles there is held more firmly, and may face higher barriers, than is given.", "r²SCAN+rVV10": 0.9, "rev-vdW-DF2": 1.11, "optB88-vdW": 0.92, "HSE06-D3(BJ)": 0.95}, {"member": "SiMe₂(NMe₂)₂ [bis(dimethylamino)dimethylsilane]", "note": "SiMe₂(NMe₂)₂ → SiMe₂(NMe₂)* + NMe₂*. In r²SCAN+rVV10 that rate is 10^-1.8 s⁻¹. By r²SCAN+rVV10 at 250 °C its product mostly falls back, so its rate rests on the assumed further step, and would be higher if that is quicker. The face has rearranged under the bound molecule, in that 2 of its Co–O bonds parted. The binding includes that, and no barrier to it was searched for.", "r²SCAN+rVV10": 1.54, "rev-vdW-DF2": 1.73, "optB88-vdW": 1.5, "HSE06-D3(BJ)": 1.71}, {"member": "SiMe₃(NMe₂) [(dimethylamino)trimethylsilane]", "note": "SiMe₃(NMe₂) → SiMe₃* + NMe₂*. Another path is quicker, but mostly turns back (SiMe₃(NMe₂) → SiMe₃* + NMe₂*). In r²SCAN+rVV10 that rate is 10^-2.3 s⁻¹.", "r²SCAN+rVV10": 1.59, "rev-vdW-DF2": 1.78, "optB88-vdW": 1.56, "HSE06-D3(BJ)": 1.68}, {"member": "hexyne [3-hexyne]", "note": "O–H* + hexyne → O–(hexyne·H)*. Its top is that of an earlier step, on the one way that DFT traced back from its path's start, and another way might be lower. In r²SCAN+rVV10 that rate is 10^-5.5 s⁻¹.", "r²SCAN+rVV10": 1.93, "rev-vdW-DF2": 1.28, "optB88-vdW": 1.23, "HSE06-D3(BJ)": 3.13}, {"member": "pyridine", "note": "pyridine → C₅H₄N* + H*, by C–H scission. No value is given, since a reaction is crossed far faster than any lasts, so that the rate would rest on what happens next. The face has rearranged under the bound molecule, in that 1 of its Co–O bonds parted. The binding includes that, and no barrier to it was searched for."}]}, {"quantity": "the fastest reaction's barrier from the bound molecule, in eV"}]}